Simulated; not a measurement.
{"formula": "AgAsSeS", "space_group": "Pm", "property": "band gap", "method": {"name": "HSE06, without phonons or spin–orbit coupling, but for the values that name the coupling", "program": "dft", "known_error": "In our tests on 80 compounds of Cu or Ag, HSE06 missed the measured gap by 0.35 eV on average, and was usually too narrow."}, "notes": ["The change that spin–orbit coupling makes to the gap is from HSE06 made self-consistent with it.", "Coordinates of k are in the reciprocal axes of the conventional cell.", "The remaining notes are on the crystal's structure and ground state.", "r²SCAN puts Cu's and Ag's filled d levels too high, so such a compound's gap is typically 0.6 to 1.1 eV too narrow, and can close."], "caution": "Some of these results are doubtful; see the notes after them.", "values": {"band_gap_eV": 0.19, "gap_type": "direct", "valence_top_at": "zone-boundary point k = (0.5, 0, −0.5)", "conduction_bottom_at": "zone-boundary point k = (0.5, 0, −0.5)", "least_direct_gap_eV": 0.19, "band_gap_with_spin_orbit_eV": 0.15, "least_direct_gap_with_spin_orbit_eV": 0.15}, "structure": {"cell": {"a": 3.994, "b": 3.764, "c": 5.938, "beta": 94.25}, "sites": [["Ag", "1a", 0, 0, 0], ["As", "1b", 0.5032, 0.5, 0.538], ["Se", "1a", 0.0914, 0, 0.4492], ["S", "1b", 0.5257, 0.5, 0.9071]], "relaxed_in": "r²SCAN", "starting_structure": "a calculated one from the Alexandria database"}, "ground_state": {"method": "r²SCAN", "program": "dft", "energy_above_hull_meV_per_atom": 23, "band_gap_eV": 0.0, "magnetic_order": "none"}, "notes_on_the_results": {"notes": ["In so narrow a gap the coupling may have inverted the bands, which this calculation doesn't check."]}, "run_times": {"this_property": ["HSE06 single point with band energies, 3 runs (4 atoms, 168 k-points, bands at 5 k-points): 19 to 24 s each on 16 vCPUs (AMD EPYC), summing to 65 s.", "HSE06 single point (4 atoms, 168 k-points): 36 s on 16 vCPUs (AMD EPYC).", "r²SCAN+SOC single point with band energies (4 atoms, 288 k-points, with a search for the band edges over many further k-points): 17 s on 16 vCPUs (AMD EPYC).", "HSE06+SOC single point with band energies, 4 runs (4 atoms, 168 k-points): from 88 s (bands at 3 k-points) to 2.4 min (bands at 10 k-points) on 16 vCPUs (AMD EPYC), summing to 7.9 min.", "Together these used 2.6 vCPU-hours."]}}